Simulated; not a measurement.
{"formula": "RbZnRuBr6", "space_group": "P312", "property": "refractive index and optical absorption", "method": {"name": "r²SCAN+rVV10 by independent particles, moved to HSE06's gap, without excitons, local fields, phonons or spin–orbit coupling", "program": "dft", "known_error": "We have no test on magnets, and in our tests on 54 other crystals with direct gaps over 1.2 eV, it missed the refractive index measured below the gap by 3% on average."}, "notes": ["The onsets share the error of HSE06's gap. In our one test on a magnet of a 4d or 5d metal HSE06's gap was about 2 eV wider than the measured one, and in 44 magnetic insulators of 3d metals it missed by 0.7 eV on average.", "The remaining notes are on the crystal's structure and ground state.", "Without a U, the gap in r²SCAN+rVV10 of a compound with moments on an open d shell can be several times too narrow.", "r²SCAN+rVV10 can choose the wrong magnetic order, or give one to a crystal that really has none."], "caution": "Some of these results are doubtful; see the notes after them.", "values": {"refractive_index_at_long_wavelengths": 1.98, "electronic_permittivity": 3.9, "refractive_index_at_589_nm": 1.92, "refractive_index_at_589_nm_by_polarisation": {"across c": 1.93, "along c": 1.96}, "birefringence_at_long_wavelengths": 0.137, "birefringence_at_589_nm": 0.148, "abbe_number": null, "onset_of_direct_absorption_at_1_per_μm_eV": 1.89, "onset_above_band_gap_eV": 0.11, "onset_of_direct_absorption_at_10_per_μm_eV": 3.31, "direct_absorption_at_589_nm_per_μm": 9.2, "efficiency_of_an_ideal_solar_cell_0.5_μm_thick_by_direct_absorption_percent": 14.3}, "structure": {"cell": {"a": 6.599, "c": 7.611}, "sites": [["Rb", "1a", 0, 0, 0], ["Zn", "1d", "1/3", "2/3", 0.5], ["Ru", "1f", "2/3", "1/3", 0.5], ["Br", "6l", 0.3716, 0.0105, 0.3088]], "relaxed_in": "r²SCAN+rVV10", "starting_structure": "a calculated one from the Alexandria database"}, "ground_state": {"method": "r²SCAN+rVV10", "program": "dft", "energy_above_hull_meV_per_atom": 64, "magnetic_order": "ferromagnetic", "kind_of_order_is_decided_in_this_method": false}, "notes_on_the_results": {"notes": ["Every transition is moved up by 1.31 eV, which makes the least direct gap 1.78 eV, as in HSE06. That is also its band gap.", "The transition across r²SCAN+rVV10's least direct gap, at M, is forbidden or nearly so: its Kane energy 2|p|²/m is under 0.01 eV. No transition at that point up to 3.0 eV higher has a mean Kane energy of 1 eV.", "Some polarisation reaches 1 per μm at 1.87 eV, but from 2.37 to 3.13 eV none does, and only at 3.23 eV do they all. By axis, it is first reached at 1.88 eV across c and 3.16 eV along c. In between, the strongest absorption falls back to 0.00 per μm, at 2.57 eV.", "Up to 9 eV, the mean ε₂, smoothed by 0.1 eV, has 5 peaks, of which the lowest in energy and the most prominent are 1.3 at 2.1 eV, 1.3 at 3.6 eV, 4.2 at 5.4 eV and 4.1 at 6.5 eV.", "Light of 589 nm lies above the direct gap, so the index there is the real part of a complex one, which we haven't tested and which can change fast with the wavelength. The mean index doesn't rise from 656 nm to 486, where it is 2.25 and 2.00, so it has no Abbe number.", "Sunlight (AM1.5G) offers 20.2 mA/cm² above the band gap of 1.78 eV, of which a film 500 nm thick on a mirror, with no reflection at its front, absorbs 10.6. With only the radiative loss of a perfect absorber with that gap, a film's efficiency would be 14.3%. That is as uncertain as the absorption near the edge.", "The shift exceeds the gap that it corrects, so the strength of the absorption near the edge is uncertain. Where that absorption is strong, the index is uncertain too, even at long wavelengths. In a magnet one shift for all transitions is crude, and those within an ion's own shell, which colour many such crystals, are missing. Its magnetic order, with its orbitals, has less symmetry than the given structure, and so adds to any difference between polarisations. Domains, or warmth, would average that part out.", "The order of its spins splits polarisations that the given structure makes alike, so the spread of the onsets is unsure, and the birefringence may owe something to that order.", "A weaker band lies below the main absorption, and the onset at 1 per μm may be either's.", "The remaining notes are on the crystal's structure and ground state.", "The magnetic order is undecided, since the lowest states are too close to rank with confidence.", "A distortion to a lower symmetry strains the crystal by up to 0.8% and shifts atoms by up to 0.03 Å, which is averaged out in the structure that is given.", "The ground state leaves out spin–orbit coupling, which is strong on Ru, and can change or remove the moments, and with them the order and any gap."]}, "run_times": {"this_property": ["HSE06 single point (9 atoms, 24 k-points, spin-polarised): 17 s on 16 vCPUs (AMD EPYC).", "r²SCAN+rVV10 single point with independent-particle optics (9 atoms, 144 k-points, 36-point k-mesh for the optics, 96 bands, k·p interpolation between the k-points, spin-polarised): 24 s on 16 vCPUs (AMD EPYC).", "r²SCAN+rVV10 single point with independent-particle optics (9 atoms, 144 k-points, 1 k-point for the optics, 18 empty bands, spin-polarised): 42 s on 16 vCPUs (AMD EPYC).", "Together these used 22 vCPU-minutes."]}}